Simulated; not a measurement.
{"formula": "YAlO3", "space_group": "Pnma", "property": "relaxed structure and ground state", "method": {"name": "PBE+D3", "program": "dft", "in_general": "The crystal is relaxed with density functional theory in a plane-wave PAW code, using PBE+D3, with spin. That is PBE, a GGA functional, with the D3(BJ) correction for dispersion forces. DFT starts from a learned potential's guess (PET-MAD or PET-OMat) where that lies near the starting structure, and from the starting structure too where the guess goes far. A few collinear magnetic orders are tried wherever a moment survives, and the relaxation keeps the starting symmetry unless such an order lowers it. All this is at 0 K, for perfectly ordered crystals, without zero-point energy, spin–orbit coupling or a Hubbard U."}, "values": {"volume_Å3_per_atom": 10.23, "density_g_per_cm3": 5.32, "formation_energy_eV_per_atom": -3.414, "band_gap_eV": 5.7, "least_direct_gap_eV": 5.73, "magnetic_order": "none"}, "structure": {"cell": {"a": 5.342, "b": 7.391, "c": 5.181}, "sites": [["Y", "4c", 0.0546, 0.25, 0.4871], ["Al", "4a", 0, 0, 0], ["O", "4c", 0.4772, 0.25, 0.5868], ["O", "8d", 0.2054, 0.5456, 0.7049]], "relaxed_in": "PBE+D3", "starting_structure": "a calculated one from the Materials Project", "before_relaxation": {"space_group": "Pnma", "cell": {"a": 5.317, "b": 7.372, "c": 5.176}, "sites": [["Y", "4c", 0.0523, 0.25, 0.4881], ["Al", "4a", 0, 0, 0], ["O", "4c", 0.4787, 0.25, 0.5832], ["O", "8d", 0.2066, 0.5439, 0.7063]]}}, "notes_on_the_results": {"notes": ["Relaxed YAlO₃: space group Pnma, 20 atoms in the primitive cell, 10.23 Å³ per atom, 5.32 g/cm³", "Neighbours: Y has 8 O at 2.25 to 2.59 Å [1 more O at 3.00 Å]. Al has 6 O (4 at 1.91 and 2 at 1.93 Å) [AlO₆ octahedron]. O1 has 2 Al at 1.91 Å (152° apart) and 2 Y at 2.25 and 2.32 Å. O2 has 2 Al at 1.91 and 1.93 Å (151° apart) and 3 Y (1 at 2.28, 1 at 2.46 and 1 at 2.59 Å). The shortest Y–Al distance is 3.01 Å, Y–Y 3.63 Å and Al–Al 3.70 Å.", "Formation energy: −3.414 eV per atom, from hcp Y (space group P6_3/mmc), fcc Al (space group Fm-3m) and O₂ molecules.", "Magnetism: no moments survive from a start with parallel spins.", "Band gap (PBE+D3): 5.70 eV, indirect, from Γ to a point near k = (0, 0, 0.2). At their nearest, the two edges' k-points lie 0.24 Å⁻¹ apart. The least direct gap is 5.73 eV, at Γ. Here k is in the reciprocal axes of the conventional cell."]}, "run_times": {"this_calculation": ["PBE+D3 single point, 2 runs (20 atoms): 7 s (200 k-points) and 10 s (54 k-points, spin-polarised) on 4 vCPUs.", "PBE+D3 relaxation (20 atoms, 54 k-points, 5 steps): 10 s on 4 vCPUs (Intel Xeon).", "PBE+D3 single point with band energies, 2 runs (20 atoms, 54 k-points): 6 s (bands at 12 k-points) and 13 s (bands at 80 k-points) on 4 vCPUs.", "s-dftd3, D3 dispersion energies at several volumes (20 atoms): 1 s on 4 vCPUs (AMD EPYC).", "Together these used 3.1 vCPU-minutes."]}}